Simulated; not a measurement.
{"formula": "BN", "space_group": "P6_3/mmc", "property": "point defect", "of": {"defect": "N on B's site"}, "method": {"name": "r²SCAN+rVV10 supercell at one k-point, searched from several starting structures in PBEsol, corrected for its size, and set against HSE06's band edges", "program": "VASP 6.6.1, with our DFT code for the band edges and the permittivity, and pydefect 0.10.1 for the correction", "known_error": "This sort of defect wasn't checked systematically, but donors' levels deeper than 0.1 eV were 0.4 eV from measured ones on average, and anion vacancies' 0.6 eV; formation energies were 0.5 eV off for Schottky and Frenkel pairs, nearly all in halides, and a like calculation of neutral oxygen vacancies was 0.8 eV off."}, "notes": ["Charges from +2 to 0 were calculated, in a supercell of 80 atoms whose images lie 9.6 Å apart. There, at one mean-value k-point, away from Γ, VASP relaxed seven defect structures with PBEsol, and then, with r²SCAN+rVV10, the best at each charge that the defect held. A relaxation stops, often at its first step in the second functional, once it is predicted to gain under 4 meV more in the first or 8 meV in the second, and that gain is counted. One that runs out of steps may have up to 50 meV left. The size correction (after Kumagai and Oba) uses a static permittivity of 2.6 to 6.0 by axis.", "N₂ is taken as no richer than at 1000 K and 1 bar, and all else is at 0 K.", "The remaining notes are on the crystal's structure and ground state.", "The gap in r²SCAN+rVV10 is typically 20 to 30% too narrow, by our tests."], "caution": "Some of these results are doubtful; see the notes after them.", "structure": {"cell": {"a": 2.499, "c": 7.006}, "sites": [["B", "2c", "1/3", "2/3", 0.25], ["N", "2b", 0, 0, 0.25]], "relaxed_in": "r²SCAN+rVV10", "starting_structure": "a calculated one from the Materials Project"}, "values": {"host_band_gap_eV": 4.76, "stable_charges": [1, 0], "further_charges_may_be_stable": true, "transition_levels": [{"charges": "+1/0", "above_valence_band_eV": 1.39, "below_conduction_band_eV": 3.38}], "formation_energy_with_fermi_level_at_valence_band_top_eV": {"+2": 4.76, "+1": 4.56, "0": 5.95}, "formation_energy_with_fermi_level_in_mid_gap_eV": 5.95, "growth_for_these_energies": {"favours_the_defect": "most", "chemical_potentials_from_elements_at_0_K_eV": {"N": -1.03, "B": -1.76}, "in_equilibrium_with": ["N₂ gas at 1000 K and 1 bar"]}, "opposite_growth": {"chemical_potentials_from_elements_at_0_K_eV": {"N": -2.79, "B": 0.0}, "in_equilibrium_with": ["elemental B"], "adds_to_formation_energy_eV": 3.52}, "unpaired_electrons": {"+1": 1, "0": 0}, "capture_of_a_carrier": {"charge_before": 1, "captures": "electron", "zero_phonon_line_eV": 3.38, "relaxation_energy_eV": 1.02, "mean_phonon_energy_meV": 77, "huang_rhys_factor": 13.1, "classical_barrier_to_nonradiative_capture_eV": 1.37, "emission_peak_if_radiative_eV": 2.36, "emission_width_at_300_K_eV": 0.69}}, "ground_state": {"method": "r²SCAN+rVV10", "program": "our DFT code", "energy_above_hull_meV_per_atom": 14, "magnetic_order": "none"}, "notes_on_the_results": {"notes": ["The perfect crystal gains by a distortion that a defect or a carrier set off in another calculation, so it is probably unstable at 0 K, and these numbers are for the undistorted form.", "Aligned by the mean electrostatic potential, HSE06's valence-band top lies 0.51 eV below r²SCAN+rVV10's, and its conduction-band bottom 0.26 eV above r²SCAN+rVV10's, whose gap is 3.99 eV with the supercell's settings. Unless it is said below, a deep level stays put while those edges move, so its depth changes by that edge's shift.", "At a charge of +1, with one unpaired electron and 54% of the atoms' spin on one N, it has 3 N at 1.38 Å, where B had 3 N at 1.44 Å. At a charge of 0, it has 3 N at 1.47 Å, where B had 3 N at 1.44 Å, and lies 0.5 Å off the site.", "At a charge of +1 the defect can capture an electron from the conduction-band bottom, which frees 3.38 eV. The atoms then move, by 2.2 amu^½ Å in mass-weighted distance, and give 1.02 eV to phonons, so the emission peaks at 2.36 eV. Of that relaxation, 0.13 eV is the correction for the cell's size, mostly for the ions' polarisation beyond it. The motion and its forces are only those within the cell. By the forces that set off that motion, the phonons' mean energy is 77 meV, and so the Huang–Rhys factor is 13. That makes the band 0.66 eV wide at half its height in the cold, and 0.69 eV at 300 K. The two states' parabolas cross 1.4 eV up, which is the classical barrier to capture without light. Any error in HSE06's gap passes into these energies. Stiff modes rule the phonons' mean energy, so the Huang–Rhys factor is a lower bound. In our tests in GaN, this method's emission peaks were 0.15 to 0.9 eV too low.", "No run was made at a negative charge, since the search stops where PBEsol shows no level of the defect's own for more electrons, so such a state isn't ruled out.", "The size correction reaches 1.8 eV, so the energy at a charge of +2 is less sure. Only the nearest neighbours are listed, so longer bonds may be left out. HSE06 often makes so wide a gap too narrow, by a few tenths of an eV or, in the widest, by over 2 eV, so levels may lie further from one edge or both than is given, and one just inside the true gap may be missed. The edges' error also passes into the formation energies of charged states, and of those with a shallow or localised carrier.", "The remaining notes are on the crystal's structure and ground state.", "The crystal lies 14 meV per atom above another structure of this formula, a measured one (COD 9008997) in space group P6_3/mmc too but with its atoms arranged differently."]}, "run_times": {"this_property": ["Our DFT code, r²SCAN single point, 2 runs (4 atoms): 4 s (324 k-points) and 4 s (1,350 k-points) on 4 vCPUs (AMD EPYC).", "Our DFT code, r²SCAN single point with band energies, 4 runs (4 atoms): from 4 s (324 k-points, bands at 154 k-points) to 4 s (576 k-points, bands at 4 k-points) on 4 vCPUs (AMD EPYC), summing to 16 s.", "Our DFT code, HSE06 single point with band energies (4 atoms, 192 k-points, bands at 3 k-points): 6 s on 16 vCPUs (AMD EPYC).", "Our DFT code, r²SCAN DFPT Γ-point phonons, permittivity and Born charges with their ground state (4 atoms, 324 k-points, 324-point k-mesh for the density and further k-points of its own for the field's response): 9 s on 4 vCPUs (AMD EPYC).", "pydefect, finite-size charge corrections, 7 runs: 2 s each on 4 vCPUs (AMD EPYC), summing to 14 s.", "Its runs, timed or not, include those on the perfect crystal, and any on an element, but not those behind its hull of competing phases."]}}